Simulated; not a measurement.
{"formula": "Bi2SiO5", "space_group": "Cmc2_1", "property": "band gap", "method": {"name": "HSE06, without phonons or spin–orbit coupling, but for the values that name the coupling", "program": "dft", "known_error": "In our tests on 56 compounds of Tl, Pb or Bi, HSE06 without spin–orbit coupling missed the measured gap by 0.5 eV on average, and was usually too wide."}, "notes": ["The change that spin–orbit coupling makes to the gap is from HSE06 made self-consistent with it.", "In our tests on 16 gaps under 4 eV, HSE06 with the coupling was 0.2 eV narrower than measured on average, and it can be 1 eV narrower in an ionic crystal."], "structure": {"cell": {"a": 15.232, "b": 5.491, "c": 5.341}, "sites": [["Bi", "8b", 0.1654, 0.2186, 0], ["Si", "4a", 0, 0.3224, 0.4383], ["O", "4a", 0, 0.4777, 0.7037], ["O", "8b", 0.0909, 0.1742, 0.418], ["O", "8b", 0.2512, 0.4865, 0.2249]], "relaxed_in": "r²SCAN", "starting_structure": "a calculated one from the Materials Project"}, "values": {"band_gap_eV": 4.02, "gap_type": "direct", "valence_top_at": "Γ", "conduction_bottom_at": "Γ", "least_direct_gap_eV": 4.02, "band_gap_with_spin_orbit_eV": 3.68, "gap_type_with_spin_orbit": "indirect", "least_direct_gap_with_spin_orbit_eV": 3.74}, "ground_state": {"method": "r²SCAN", "program": "dft", "energy_above_hull_meV_per_atom": 11, "band_gap_eV": 3.31, "band_gap_with_spin_orbit_eV": 2.96, "magnetic_order": "none"}, "run_times": {"this_property": ["HSE06 single point (16 atoms, 24 k-points): 29 s on 16 vCPUs (AMD EPYC).", "HSE06 single point with band energies (16 atoms, 3×3×3 k-mesh, bands at 1 k-point): 48 s on 16 vCPUs (Intel Xeon).", "HSE06+SOC single point with band energies (16 atoms, 3×3×3 k-mesh, bands at 1 k-point): 4.7 min on 16 vCPUs (Intel Xeon).", "Together these used 95 vCPU-minutes."]}}